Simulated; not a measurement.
{"formula": "SmCoGe", "space_group": "Pnma", "property": "magnetic moments under pressure", "method": {"name": "r²SCAN, from cells of slightly less and more volume with the shape and atoms relaxed, at 0 K", "program": "our DFT code", "known_error": "In our tests of r²SCAN on three strongly magnetic metals, the net moment's fall with pressure was within 12% of the measured one in two of them, but three times too small in YFe₂, and in 29 crystals whose d ln m/d ln V was 1 or more, another meta-GGA found no magnetic order in half, and typically differed by a factor of two in the rest; none of those tests used our PAW files with 4f in the core."}, "notes": ["The remaining notes are on the crystal's structure and ground state.", "A real form can lie above another if it is made at high pressure or temperature. DFT can also misrank two forms, as r²SCAN puts rutile above anatase, and hcp Co above bcc.", "Sm is calculated as trivalent, with its 4f electrons held in the core, so their moment and levels are left out. Its PAW file is pslibrary's, regenerated with an added f projector that was set by agreement with VASP.", "r²SCAN puts the magnetic metals Cr, Fe and Co too low in energy beside many of their compounds, so one that has been made can seem unstable, most of all where that element is among its competing phases.", "A non-collinear magnetic order, of which none was calculated, may be lower.", "r²SCAN can give a metal moments that are too large, or that the real one lacks, and can choose the wrong order."], "caution": "The crystal's structure or ground state is in some doubt; see the notes after the results.", "values": {"log_moment_slope_with_log_volume": 2.32, "hydrostatic_bulk_modulus_GPa": 63.4}, "structure": {"cell": {"a": 7.238, "b": 4.389, "c": 6.997}, "sites": [["Sm", "4c", 0.026, 0.25, 0.1948], ["Co", "4c", 0.3491, 0.25, 0.929], ["Ge", "4c", 0.1955, 0.25, 0.6053]], "relaxed_in": "r²SCAN", "starting_structure": "a calculated one from the Materials Project"}, "ground_state": {"method": "r²SCAN", "program": "our DFT code", "energy_above_hull_meV_per_atom": 59, "magnetic_order_without_4f_moments": "antiferromagnetic"}, "notes_on_the_results": {"notes": ["With 2% less and more volume (steps of 0.02 in ln V), and the shape and atoms relaxed, in the same magnetic order, the pressure changes by +1.38 and −1.15 GPa, which is a bulk modulus of 63.4 GPa. Each 1% of volume changes a by 0.15%, b by 0.14% and c by 0.71%.", "The integral of the spin density's size, which is 0.59 μB per atom, changes by −4.74% when squeezed and by +4.54% when stretched, so d ln m/d ln V is 2.32.", "The remaining notes are on the crystal's structure and ground state.", "Another structure of this formula, one built by analogy with a form of CeCoGe, in space group P4/nmm, lies 47 meV per atom below the crystal."]}, "run_times": {"this_property": ["Our DFT code, r²SCAN relaxation in a fixed cell, 8 runs (12 atoms, 400 k-points, spin-polarised): from 48 s (2 steps) to 1.8 min (4 steps) on 16 vCPUs, summing to 10 min."]}}